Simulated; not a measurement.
{"formula": "Rb2KAu3Bi2", "space_group": "R-3m", "property": "refractive index and optical absorption", "method": {"name": "r²SCAN+rVV10 by independent particles, moved to HSE06's gap, without excitons, local fields, phonons or spin–orbit coupling", "program": "dft", "known_error": "In our tests on 54 crystals with direct gaps over 1.2 eV, it missed the refractive index measured below the gap by 3% on average, while Abbe numbers were about a quarter too high, and absorption near the edge was often only half the measured."}, "notes": ["If p, d or f levels of Au and Bi form a band edge, spin–orbit coupling mixes them, which can shrink the spread between polarisations.", "The onsets share the error of HSE06's gap. In our tests on 56 compounds of Tl, Pb or Bi, HSE06 without spin–orbit coupling missed the measured gap by 0.5 eV on average, and was usually too wide.", "Coordinates of k are in the reciprocal axes of the conventional cell.", "The remaining notes are on the crystal's structure and ground state.", "Without spin–orbit coupling, the gap in r²SCAN+rVV10 of a compound of Pb, Bi or Po can be far wider than the real one, as it is in PbTe and Bi₂Te₃.", "With spin–orbit coupling a gap in r²SCAN+rVV10 is usually too narrow, so it needn't be nearer the real one than the gap without."], "caution": "Some of these results are doubtful; see the notes after them.", "structure": {"cell": {"a": 6.372, "c": 22.131}, "sites": [["Rb", "6c", 0, 0, 0.4219], ["K", "3a", 0, 0, 0], ["Au", "9d", 0.5, 0, 0.5], ["Bi", "6c", 0, 0, 0.2598]], "relaxed_in": "r²SCAN+rVV10", "starting_structure": "a calculated one from the Open Quantum Materials Database"}, "values": {"refractive_index_at_long_wavelengths": 3.25, "electronic_permittivity": 10.5, "refractive_index_at_589_nm": 4.76, "refractive_index_at_589_nm_by_polarisation": {"across c": 4.71, "along c": 4.9}, "birefringence_at_long_wavelengths": 0.204, "birefringence_at_589_nm": 0.193, "abbe_number": null, "onset_of_direct_absorption_at_1_per_μm_eV": 1.67, "onset_above_band_gap_eV": 0.32, "onset_of_direct_absorption_at_10_per_μm_eV": 1.93, "direct_absorption_at_589_nm_per_μm": 34, "efficiency_of_an_ideal_solar_cell_0.5_μm_thick_by_direct_absorption_percent": 22.4}, "ground_state": {"method": "r²SCAN+rVV10", "program": "dft", "energy_above_hull_meV_per_atom": 25, "magnetic_order": "none"}, "notes_on_the_results": {"notes": ["Every transition is moved up by 0.27 eV, which makes the least direct gap 1.65 eV, as in HSE06. The band gap in HSE06 is 1.35 eV, and without phonons nothing is absorbed between the two.", "The transition across r²SCAN+rVV10's least direct gap, at the zone-boundary point k = (0, 0, 1.5), is allowed: its Kane energy 2|p|²/m is 4.10 eV, as a mean over polarisations (6.2 across c and 0.00 along c). That is summed over the 2 transitions within about 0.03 eV of the lowest.", "Some polarisation reaches 1 per μm at 1.66 eV, and at 1.88 eV all of them do, a spread of 0.23 eV. By axis, it is first reached at 1.66 eV across c and 1.88 eV along c.", "Up to 9 eV, the mean ε₂, smoothed by 0.1 eV, has a peak of 20 at 2.7 eV.", "Light of 589 nm lies above the direct gap, so the index there is the real part of a complex one, which we haven't tested and which can change fast with the wavelength. The mean index doesn't rise from 656 nm to 486, where it is 4.73 and 4.21, so it has no Abbe number.", "Sunlight (AM1.5G) offers 34.8 mA/cm² above the band gap of 1.35 eV, of which a film 500 nm thick on a mirror, with no reflection at its front, absorbs 23.3 by direct transitions. With only the radiative loss of a perfect absorber with that gap, a film's efficiency would be 22.4%.", "Spin–orbit coupling, which is left out, narrows the least direct gap by 0.36 eV, and may move the onsets by as much. A solar cell's efficiency could be far from this one."]}, "run_times": {"this_property": ["HSE06 single point with band energies (8 atoms, 108 k-points, bands at 5 k-points): 70 s on 16 vCPUs (Intel Xeon).", "r²SCAN+rVV10 single point with independent-particle optics (8 atoms, 108 k-points, 103 bands, k·p interpolation between the k-points): 54 s on 4 vCPUs (Intel Xeon).", "r²SCAN+rVV10 single point with independent-particle optics (8 atoms, 108 k-points, 1 k-point for the optics, 14 empty bands): 31 s on 4 vCPUs (Intel Xeon).", "Together these used 24 vCPU-minutes."]}}